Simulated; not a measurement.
{"material": "amorphous Sb₃₄As₂₃Se₄₃", "nominal_atomic_percent": {"As": 23.0, "Sb": 34.0, "Se": 43.0}, "how_its_cells_were_made": "A learned potential (a NEP) cooled 6 melts of about 100 atoms (starting temperature 1200 K) at 0.7 K/ps, under 0.3 GPa, and another, PET-MAD, annealed them. VASP, in r²SCAN+rVV10 without spin, then relaxed each glass's atoms and volume at 0 K. The melts were cooled under a load, which was chosen to bring six trial glasses near their measured densities. So fast a quench leaves more disorder than a real glass has, and the composition may really crystallise or unmix.", "cells": 6, "density": {"method": "The volume that VASP's r²SCAN+rVV10 gave after the learned potential's quench.", "known_error": "It was about 4% under the measured density in 32 chalcogenide glasses and films.", "g_per_cm3": 5.23}, "thermal_conductivity": {"method": "Calculated by the harmonic theory of Allen and Feldman, in r²SCAN+rVV10 without spin, by our plane-wave PAW DFT code. That relaxed each cell's atoms again at its volume, to 0.003 eV/Å, and found its force constants by perturbation theory, at 300 eV and Γ. They were interpolated to 4×4×4 wavevectors, with the long-ranged forces of the Born charges. A mode's diffusivity sums its couplings to the others by the heat flux, and we gave that sum's delta function a Gaussian's standard deviation of 0.34 to 0.37 meV, which is four spacings of the lower half of the modes. The modes have Bose–Einstein statistics, and the structure is frozen at every temperature. Anharmonicity, the long free paths of sound waves, any electrons' heat and a film's interfaces are left out.", "known_error": "It usually reads low, and it failed its check on changes. For about 35 chalcogenide glasses and films at room temperature, it gave a median of about 0.75 of the measured value, and 0.6 to 1.15 for eight in ten. Most bulk selenides read about 0.7, as did Ge₂Sb₂Te₅, the best-measured film, while one laboratory's films and two Te-rich glasses mostly read high. It followed the changes among bulk Ge–Ga–Se glasses, but among like tellurides it did worse than assuming none. Other temperatures are unchecked, and many such glasses soften or crystallise below 600 K.", "numerical_tests": "In tests on about ten chalcogenide cells, another k-point moved the value at 300 K by up to 4%, and the recommended 500 eV by about 1% at most. Leaving out the Born charges' forces lowered it by 2 to 6%. VASP's force constants, with our own sum, gave 7% more in one cell. Twice the atoms moved GeSe₂'s by −1 ± 3%.", "at_300_k_w_per_m_k": 0.165, "its_standard_error_over_the_cells": 0.006, "by_cell_at_300_k_w_per_m_k": {"1": 0.169, "2": 0.168, "3": 0.182, "4": 0.141, "5": 0.16, "6": 0.169}, "thermal_diffusivity_at_300_k_mm2_per_s": 0.122, "by_temperature_w_per_m_k": {"100 K": 0.15, "150 K": 0.158, "200 K": 0.162, "250 K": 0.164, "300 K": 0.165, "400 K": 0.166, "500 K": 0.166, "600 K": 0.167}}, "minimum_thermal_conductivity": {"method": "Cahill and Pohl's formula, for comparison, with the speeds of sound from Voigt's averages of VASP's r²SCAN+rVV10 elastic constants. For those a learned potential proposed how the ions follow a strain.", "known_error": "It reads high. For about 35 chalcogenides, the value at 300 K was a median 1.3 times the measured one, and 1.1 to 2.1 for eight in ten. Such cells' Young's moduli average about 14% under the measured ones, so the speeds are probably a little low.", "longitudinal_and_transverse_speeds_km_per_s": [2.38, 1.29], "at_300_k_w_per_m_k": 0.29, "at_high_temperature_w_per_m_k": 0.29}, "thermodynamics": {"method": "Our harmonic sums over the same r²SCAN+rVV10 modes of our DFT code, at constant volume.", "known_error": "They weren't checked against measurements. They leave out anharmonicity, expansion, the glass transition and the configurational entropy.", "heat_capacity_j_per_g_k": {"100 K": 0.202, "150 K": 0.234, "200 K": 0.248, "250 K": 0.255, "300 K": 0.259, "400 K": 0.264, "500 K": 0.266, "600 K": 0.267}, "vibrational_entropy_at_300_k_j_per_k_and_mole_of_atoms": 43.7, "zero_point_energy_mev_per_atom": 23.1}, "vibrations": {"method": "Our sums over the same harmonic r²SCAN+rVV10 modes and Allen–Feldman diffusivities of our DFT code, with the cells pooled. A participation ratio is 1 where all atoms share a mode's energy equally.", "known_error": "They weren't checked against measurements. In four cells of various glasses, VASP's wavenumbers agreed within about 5 cm⁻¹ (root mean square). So small a cell describes the lowest band poorly, and overstates a localised mode's participation ratio.", "columns": ["per cent of the modes", "their mean diffusivity in mm²/s", "per cent of the conductivity at 300 K", "their mean participation ratio at Γ", "per cent of the infrared intensity at Γ, by the Born charges of every cell"], "by_wavenumber_per_cm": {"0 to 20": [2.3, 0.517, 10.1, 0.41, 0.4], "20 to 40": [9.2, 0.301, 23.6, 0.47, 2.8], "40 to 60": [12.1, 0.214, 22.0, 0.49, 5.0], "60 to 80": [12.4, 0.153, 16.0, 0.45, 6.4], "80 to 100": [11.0, 0.113, 10.5, 0.4, 7.1], "100 to 120": [7.6, 0.076, 4.9, 0.3, 9.8], "120 to 140": [4.0, 0.039, 1.3, 0.14, 6.7], "140 to 160": [4.4, 0.04, 1.4, 0.12, 12.9], "160 to 180": [6.7, 0.048, 2.6, 0.15, 16.8], "180 to 200": [10.0, 0.047, 3.8, 0.21, 15.3], "200 to 220": [10.1, 0.039, 3.1, 0.2, 10.2], "220 to 240": [5.7, 0.014, 0.6, 0.09, 4.1], "240 to 260": [3.8, 0.006, 0.2, 0.06, 2.1], "260 to 280": [0.6, 0.001, 0.0, 0.03, 0.4], "280 to 300": [0.1, 0.0, 0.0, 0.03, 0.1]}}, "dielectric_response": {"method": "Perturbation theory in r²SCAN+rVV10 by our DFT code, on one shifted k-point, with the ions' part from the harmonic modes at Γ. One soft mode can dominate that part in a cell, so these are medians over every cell.", "known_error": "These weren't checked against measurements, and defect levels in a quenched cell's gap can inflate them. In 99 chalcogenide cells the electronic constant was a median 6% above that of a method in VASP, and the static one 9%. In every cell, the program warned that the k-points may be too few for this response.", "electronic_dielectric_constant": 12.8, "static_dielectric_constant": 26.7, "mean_born_charges_e": {"As": 0.12, "Sb": 2.7, "Se": -2.14}}, "run_times": ["r²SCAN+rVV10 relaxation, perturbation theory with a field and Allen–Feldman sums in our DFT code, 6 runs (98 to 102 atoms): 754 to 1,279 s each on 16 vCPUs (AMD EPYC)."]}